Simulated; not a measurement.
{"formula": "AlVO4", "space_group": "P-1", "property": "Bader charges", "method": {"name": "r²SCAN, with Bader's analysis of the density", "program": "our DFT code", "known_error": "In our tests on over 100 crystals, our DFT code's and VASP's mean charges of an element differed by 0.01 e in the median, and by about 0.3 e at most, in perchlorates, where our DFT code's match a calculation with all the electrons."}, "notes": ["Sites are numbered by element in the order of the structure's list, and are given only where an element's atoms differ by 0.05 e or more.", "A Bader charge is not an oxidation state: in a salt it's usually smaller, and in an alloy it also counts how the atoms share the space.", "Our own script averages the atoms' charges, and gives any maximum of the density on a bond between two like atoms of a non-metal or metalloid to those atoms.", "The remaining notes are on the crystal's structure and ground state.", "In our tests on thirteen oxides of pentavalent V, the gap in r²SCAN was from 13% narrower than the measured one to 30% wider, and more often wider."], "values": {"mean_charges_e": {"Al": 2.6, "V": 2.32, "O": -1.23}, "charges_of_unlike_sites_e": {"O1": -1.13, "O2": -1.35, "O3": -1.11, "O4": -1.4, "O5": -1.05, "O6": -1.37, "O7": -1.14, "O8": -1.07, "O9": -1.4, "O10": -1.14, "O11": -1.37, "O12": -1.24}, "mean_basin_volumes_Å3": {"Al": 3.3, "V": 7.4, "O": 15.0}}, "structure": {"cell": {"a": 6.523, "b": 7.744, "c": 9.119, "alpha": 96.2, "beta": 107.21, "gamma": 101.43}, "sites": [["Al", "2i", 0.0372, 0.1926, 0.4924], ["Al", "2i", 0.251, 0.8004, 0.0918], ["Al", "2i", 0.4609, 0.383, 0.7102], ["V", "2i", 0.0029, 0.4963, 0.7553], ["V", "2i", 0.196, 0.1003, 0.8439], ["V", "2i", 0.4832, 0.1997, 0.3751], ["O", "2i", 0.0425, 0.2006, 0.9255], ["O", "2i", 0.0493, 0.0233, 0.6427], ["O", "2i", 0.0493, 0.349, 0.3521], ["O", "2i", 0.1553, 0.3685, 0.6741], ["O", "2i", 0.1594, 0.5977, 0.9319], ["O", "2i", 0.2486, 0.6354, 0.2365], ["O", "2i", 0.2528, 0.7971, 0.5326], ["O", "2i", 0.2578, 0.9351, 0.9343], ["O", "2i", 0.3546, 0.2267, 0.5239], ["O", "2i", 0.3583, 0.0093, 0.2461], ["O", "2i", 0.4563, 0.2428, 0.8612], ["O", "2i", 0.4778, 0.3818, 0.2851]], "relaxed_in": "r²SCAN", "starting_structure": "a calculated one from the Materials Project"}, "ground_state": {"method": "r²SCAN", "program": "our DFT code", "energy_above_hull_meV_per_atom": 0, "magnetic_order": "none"}, "run_times": {"this_property": ["Our DFT code, r²SCAN single point with Bader charges (36 atoms, 96 k-points): 38 s on 16 vCPUs (AMD EPYC)."]}}